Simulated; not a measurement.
{"formula": "K2CeCuCl8", "space_group": "P-1", "property": "electric field gradients and quadrupole couplings", "method": {"name": "r²SCAN+U+rVV10 (U = 3 eV on Cu)", "program": "dft", "known_error": "In our tests on 74 crystals, none a known magnet or with a U, 83 quadrupole couplings lay typically 10% from the measured ones, but small ones can be far off, and in four salts with nearly degenerate d orbitals Fe's Mössbauer splittings were mostly 1.6 to 3 times too large."}, "notes": ["The gradients are for atoms at rest. Vzz is the tensor's principal value of largest size. A coupling is the size of eQVzz/h, for the isotope's tabulated quadrupole moment Q (Stone, IAEA, INDC(NDS)-0833, 2021). A site's number counts its element's sites in the structure's order.", "Spin–orbit coupling is left out, which can move the gradients at and beside Ce. In our tests it moved some heavy elements' by next to nothing, and Bi's in Bi₂Se₃ by over half.", "The gradients are those of the magnetic state, whose order, uneven filling of the orbitals or slight distortion can give a site a gradient or an asymmetry that the structure's symmetry forbids. Where it makes a site's atoms differ, the largest is given. An NQR line leaves out the hyperfine field of that order, which would split it.", "The remaining notes are on the crystal's structure and ground state.", "In our tests on five chlorides and bromides, the gap in r²SCAN with a U was up to 1.5 eV too narrow.", "r²SCAN+U+rVV10 can choose the wrong magnetic order, or give one to a crystal that really has none."], "caution": "Some of these results are doubtful; see the notes after them.", "structure": {"cell": {"a": 6.61, "b": 7.134, "c": 7.999, "alpha": 74.98, "beta": 71.73, "gamma": 73.32}, "sites": [["K", "2i", 0.4011, 0.3618, 0.3229], ["Ce", "1a", 0, 0, 0], ["Cu", "1b", 0, 0, 0.5], ["Cl", "2i", 0.1569, 0.6791, 0.5522], ["Cl", "2i", 0.239, 0.0406, 0.2002], ["Cl", "2i", 0.2008, 0.6287, 0.017], ["Cl", "2i", 0.2765, 0.0854, 0.6905]], "relaxed_in": "r²SCAN+U+rVV10 (U = 3 eV on Cu)", "starting_structure": "a calculated one from the Alexandria database"}, "values": {"sites": {"K": {"Vzz_1e21_V_per_m2": 0.94, "asymmetry": 0.41, "isotope": "39K", "quadrupole_coupling_size_MHz": 1.37, "highest_NQR_line_MHz": 0.704}, "Ce": {"Vzz_1e21_V_per_m2": null}, "Cu": {"Vzz_1e21_V_per_m2": -12.3, "asymmetry": 0.03, "Vzz_axis": "at 90° to its shortest bond (to Cl)", "isotope": "63Cu", "quadrupole_coupling_size_MHz": 65.6, "highest_NQR_line_MHz": 32.8}, "Cl1": {"Vzz_1e21_V_per_m2": 15.6, "asymmetry": 0.28, "isotope": "35Cl", "quadrupole_coupling_size_MHz": 30.8, "highest_NQR_line_MHz": 15.6}, "Cl2": {"Vzz_1e21_V_per_m2": -8.88, "asymmetry": 0.98, "isotope": "35Cl", "quadrupole_coupling_size_MHz": 17.5, "highest_NQR_line_MHz": 10.1}, "Cl3": {"Vzz_1e21_V_per_m2": 4.16, "asymmetry": 0.17, "isotope": "35Cl", "quadrupole_coupling_size_MHz": 8.22, "highest_NQR_line_MHz": 4.13}, "Cl4": {"Vzz_1e21_V_per_m2": 3.48, "asymmetry": 0.74, "isotope": "35Cl", "quadrupole_coupling_size_MHz": 6.87, "highest_NQR_line_MHz": 3.74}}}, "ground_state": {"method": "r²SCAN+U+rVV10", "program": "dft", "energy_above_hull_meV_per_atom": 46, "magnetic_order": "antiferromagnetic"}, "notes_on_the_results": {"notes": ["In 10²¹ V/m², Vzz comes out as +9.52 (asymmetry 0.24) at Ce. That isn't given as a value, since the f shell may be partly filled, and this calculation can't be relied on for which of its orbitals are filled.", "By Löwdin's projections, Cu's d orbitals hold 9.40 electrons, and dxy + dx²−y² − (dxz + dyz)/2 − dz² is −0.53, with z along the axis of Vzz. These counts move charge from anions to cations, so they compare only between sites with like neighbours, and to about 0.03 electron. A positive imbalance makes Vzz more positive, but uneven p orbitals, which aren't counted, often outweigh it.", "Where the asymmetry is near 1, Vzz's sign and axis say little.", "The remaining notes are on the crystal's structure and ground state.", "The electrons with a U may settle in several states, and this is the lowest that a search found in this cell."]}, "run_times": {"this_property": ["r²SCAN+U+rVV10 single point with electric field gradients (24 atoms, 72 k-points, spin-polarised): 94 s on 16 vCPUs (Intel Xeon).", "r²SCAN+U+rVV10 single point (24 atoms, 72 k-points, spin-polarised): 78 s on 16 vCPUs (Intel Xeon).", "Together these used 46 vCPU-minutes."]}}